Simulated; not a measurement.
{"formula": "YCuO3", "space_group": "Pbcm", "property": "lattice thermal conductivity", "of": {"temperature_K": 600}, "method": {"name": "the phonons' Boltzmann equation with three-phonon, four-phonon and isotope scattering, and wave-like tunnelling between branches, on forces from r²SCAN", "program": "The DFT code, phono3py 4.13 and FourPhonon 1.3, with our own scripts for the force constants", "known_error": "In our test of r²SCAN near 300 K on 44 crystals that are bonded in three dimensions, it lay typically 13% above single crystals' measured values and 50% above polycrystals', and one in ten was off by a factor of 2."}, "notes": ["The crystal is taken as perfectly ordered, and any mixing of its elements on one kind of site, as in a solid solution, would usually lower the conductivity, and greatly if their masses differ widely.", "The conductivity is a mean over directions, for the perfect lattice as it is at 0 K, whether or not that survives to this temperature.", "The force constants were fitted to the forces in 70 randomly displaced supercells, with Born charges found by perturbation theory with r²SCAN.", "The strongest bonds set the cubic forces' share, which says little of a loosely held atom.", "The carriers' medians are weighted by the heat that each mode carries, and that of the free path needn't be the product of the other two. These medians follow whichever modes still carry the heat, so more scattering can raise them.", "Branches are counted from the lowest at each wavevector.", "The phonons' mesh has 351 wavevectors, and a listed mode's share of the heat is that of all its equivalent wavevectors together. The modes nearest Γ also stand for the longer waves that the mesh misses, so their shares, and those of the lowest frequencies, depend on the mesh.", "Tunnelling between branches is in the conductivity, and is left out of the shares of the heat and of the medians.", "The grains' walls are taken to scatter every phonon. The values by axis within one grain have the bulk crystal's tunnelling.", "An element's sites are numbered in the order in which the structure lists them.", "Wavevectors q are in the reciprocal axes of the conventional cell.", "The remaining notes are on the crystal's structure and ground state.", "In our tests on oxides and fluorides of Cu or Ag that is beyond divalent, the gap in r²SCAN was typically 45 to 65% narrower than HSE06's, which may itself be too wide."], "caution": "The crystal's structure or ground state is in some doubt; see the notes after the results.", "structure": {"cell": {"a": 3.749, "b": 12.207, "c": 5.274}, "sites": [["Y", "4d", 0.2442, 0.0823, 0.25], ["Cu", "4d", 0.4153, 0.8266, 0.25], ["O", "4c", 0.3449, 0.25, 0], ["O", "8e", 0.2454, 0.5814, 0.5114]], "relaxed_in": "r²SCAN", "starting_structure": "a calculated one from the Alexandria database"}, "values": {"conductivity_W_per_m_K": 5.0, "conductivity_by_axis_W_per_m_K": {"a": 4.1, "b": 4.1, "c": 6.9}, "isotopically_pure_conductivity_W_per_m_K": 5.0, "conductivity_in_100_nm_grains_W_per_m_K": 3.7, "conductivity_by_axis_within_one_100_nm_grain_W_per_m_K": {"a": 2.7, "b": 3.1, "c": 5.3}, "frequency_below_which_heat_is_carried_in_100_nm_grains_cm-1": {"50%": 90, "90%": 279}, "percent_of_heat_by_the_lowest_three_branches_in_100_nm_grains": 52, "lattice_thermal_diffusivity_mm2_per_s": 1.6, "isochoric_heat_capacity_MJ_per_m3_K": 3.19, "heat_carriers": {"median_free_path_nm": 24, "median_speed_km_per_s": 3.4, "median_lifetime_ps": 6.0, "percent_of_heat_capacity_that_carries_half_the_heat": 0.63}, "frequency_below_which_heat_is_carried_cm-1": {"50%": 72, "90%": 219}, "percent_of_heat_by_frequency_cm-1": {"0 to 50": 27, "50 to 100": 41, "100 to 150": 16, "150 to 200": 5, "200 to 250": 3, "250 to 300": 1, "300 to 350": 1, "350 to 400": 1, "400 to 450": 1, "over 450": 4}, "percent_of_heat_by_branch": {"1": 18, "2": 26, "3": 19, "4": 7, "5": 9, "6": 3, "7 to 60": 19}, "modes_that_carry_the_most_heat": [{"branch": 3, "at": "q = (0, 0, 1/9)", "equivalent_wavevectors": 2, "frequency_cm-1": 58, "speed_km_per_s": 8.0, "lifetime_ps": 25, "percent_of_heat": 5.6}, {"branch": 2, "at": "q = (1/13, 0, 0)", "equivalent_wavevectors": 2, "frequency_cm-1": 26, "speed_km_per_s": 3.7, "lifetime_ps": 88, "percent_of_heat": 4.2}, {"branch": 2, "at": "q = (0, 1/3, 0)", "equivalent_wavevectors": 2, "frequency_cm-1": 34, "speed_km_per_s": 3.7, "lifetime_ps": 52, "percent_of_heat": 3.7}, {"branch": 3, "at": "q = (1/13, 0, 1/9)", "equivalent_wavevectors": 4, "frequency_cm-1": 65, "speed_km_per_s": 7.0, "lifetime_ps": 9.8, "percent_of_heat": 3.0}, {"branch": 2, "at": "q = (1/13, 0, 1/9)", "equivalent_wavevectors": 4, "frequency_cm-1": 36, "speed_km_per_s": 3.7, "lifetime_ps": 33, "percent_of_heat": 2.9}, {"branch": 3, "at": "q = (1/13, 0, 0)", "equivalent_wavevectors": 2, "frequency_cm-1": 40, "speed_km_per_s": 5.6, "lifetime_ps": 26, "percent_of_heat": 2.8}, {"branch": 2, "at": "q = (1/13, 1/3, 1/9)", "equivalent_wavevectors": 8, "frequency_cm-1": 55, "speed_km_per_s": 4.0, "lifetime_ps": 14, "percent_of_heat": 2.7}, {"branch": 1, "at": "q = (0, 1/3, 1/9)", "equivalent_wavevectors": 4, "frequency_cm-1": 39, "speed_km_per_s": 3.5, "lifetime_ps": 23, "percent_of_heat": 2.1}], "heat_capacity_weighted_anharmonic_linewidth_percent_of_frequency": 3.6, "cubic_forces_at_classical_thermal_displacements_percent_of_harmonic": 21, "four_phonon_percent_of_heat_carrying_phonons_scattering": 8, "tunnelling_percent_of_conductivity": 10}, "ground_state": {"method": "r²SCAN", "program": "dft", "energy_above_hull_meV_per_atom": 8, "magnetic_order": "none"}, "notes_on_the_results": {"notes": ["The conductivity would be 7% higher without four-phonon scattering, and unchanged in the relaxation-time approximation.", "Our own correction for the longest sound waves, which phono3py's mesh samples poorly, gives 14% of the conductivity.", "Tunnelling isn't calculated again for the mean values without four-phonon scattering, with one isotope of each element and in grains, but is held at 0.52 W/(m K).", "By the fitted force constants, the lowest optical mode at Γ is 83 cm⁻¹, moving the atoms mostly along c, with 62% of its kinetic energy on Y, 24% on O (21% on O2) and 14% on Cu; and the lowest mode of the waves that double the cell, at q = (0, 1/2, 0), is 46 cm⁻¹, moving the atoms mostly along c, with 45% of its kinetic energy on Y, 30% on Cu and 24% on O (17% on O2).", "A separate calculation of its harmonic spectrum, by frozen waves, found no imaginary mode at its own wavevectors.", "The remaining notes are on the crystal's structure and ground state.", "Only estimates put some other structures of this formula higher, so one may still be lower. They rest partly on a stored DFT result in the DFT code's r²SCAN+rVV10, shifted by a fit to the scale of the DFT code's r²SCAN, and partly on structures that a learned potential relaxed, and DFT didn't."]}, "run_times": {"this_property": ["Drawing of randomly displaced supercells: 3 s on 4 vCPUs (AMD EPYC).", "r²SCAN single point, 74 runs: from 14 s (60 atoms, 12 k-points) to 2.0 min (100 atoms, 12 k-points) on 16 vCPUs (AMD EPYC), summing to 35 min.", "r²SCAN DFPT permittivity and Born charges with their ground state (20 atoms, 72 k-points, further k-points of its own for the field's response): 24 s on 16 vCPUs (AMD EPYC).", "phono3py and FourPhonon, phonon Boltzmann transport with three-phonon scattering and randomly sampled four-phonon processes, after a fit of force constants to given forces (20 atoms, 351 three-phonon q-points): 3.0 min on 16 vCPUs (Intel Xeon).", "Together these used 10 vCPU-hours."]}}